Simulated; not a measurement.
{"formula": "BaBe2Si2O7", "space_group": "Pnma", "property": "refractive index and optical absorption", "method": {"name": "r²SCAN by independent particles, moved to HSE06's gap, without excitons, local fields, phonons or spin–orbit coupling", "program": "dft", "known_error": "In our tests on 54 crystals with direct gaps over 1.2 eV, it missed the refractive index measured below the gap by 3% on average, while Abbe numbers were about a quarter too high, and absorption near the edge was often only half the measured."}, "notes": ["The onsets share the error of HSE06's gap. In our tests on 19 crystals other than halides to which it gave over 6 eV, HSE06 missed the measured gap, mostly an edge of absorption, by 0.65 eV on average, and was usually too narrow.", "The remaining notes are on the crystal's structure and ground state.", "The gap in r²SCAN is typically 20 to 30% too narrow, by our tests."], "structure": {"cell": {"a": 9.812, "b": 11.677, "c": 4.676}, "sites": [["Ba", "4c", 0.1517, 0.25, 0.2492], ["Be", "8d", 0.1627, 0.0007, 0.7013], ["Si", "8d", 0.0884, 0.6217, 0.199], ["O", "4c", 0.3548, 0.25, 0.7937], ["O", "8d", 0.0702, 0.1143, 0.7172], ["O", "8d", 0.108, 0.6126, 0.857], ["O", "8d", 0.1878, 0.5292, 0.3571]], "relaxed_in": "r²SCAN", "starting_structure": "a measured one from the Crystallography Open Database"}, "values": {"refractive_index_at_long_wavelengths": 1.68, "electronic_permittivity": 2.81, "refractive_index_at_589_nm": 1.69, "refractive_index_at_589_nm_by_polarisation": {"along a": 1.7, "along b": 1.68, "along c": 1.69}, "birefringence_at_long_wavelengths": 0.015, "birefringence_at_589_nm": 0.016, "abbe_number": 77, "onset_of_direct_absorption_at_1_per_μm_eV": 8.22, "onset_above_band_gap_eV": 0.62, "onset_of_direct_absorption_at_10_per_μm_eV": 8.57, "direct_absorption_at_589_nm_per_μm": 0, "efficiency_of_an_ideal_solar_cell_0.5_μm_thick_by_direct_absorption_percent": 0.0}, "measured": ["Measured on BaBe2Si2O7 (barylite, orthorhombic): refractive index 1.7 (at 589 nm, single value).", "Measured on BaBe2Si2O7 (barylite): size of the birefringence 0.013 (single crystal)."], "ground_state": {"method": "r²SCAN", "program": "dft", "energy_above_hull_meV_per_atom": 0, "magnetic_order": "none"}, "notes_on_the_results": {"notes": ["Every transition is moved up by 1.02 eV, which makes the least direct gap 7.61 eV, as in HSE06. That is also its band gap, to within 0.02 eV.", "The transition across r²SCAN's least direct gap, at Γ, is forbidden or nearly so: its Kane energy 2|p|²/m is under 0.01 eV. The first transition at that point whose mean Kane energy is 1 eV or more lies 0.59 eV higher.", "Direct absorption that is under 1 per μm, but can still matter in a thick piece, begins at the least direct gap of 7.61 eV.", "Some polarisation reaches 1 per μm at 8.16 eV, and at 8.24 eV all of them do, a spread of 0.08 eV. By axis, it is first reached at 8.16 eV along a, 8.24 eV along b and 8.21 eV along c.", "Up to 15 eV, the mean ε₂, smoothed by 0.1 eV, has peaks of 3.7 at 9.8 eV and 3.1 at 12.7 eV."]}, "run_times": {"this_property": ["HSE06 single point with band energies (48 atoms, 12 k-points, bands at 5 k-points): 34 s on 16 vCPUs (AMD EPYC).", "r²SCAN single point with independent-particle optics (48 atoms, 36 k-points, 18-point k-mesh for the optics, 288 bands, k·p interpolation between the k-points): 53 s on 16 vCPUs (AMD EPYC).", "r²SCAN single point with independent-particle optics (48 atoms, 36 k-points, 1 k-point for the optics, 115 empty bands): 21 s on 16 vCPUs (AMD EPYC).", "Together these used 29 vCPU-minutes."]}}